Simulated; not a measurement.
{"formula": "Tl2NbSCl5", "space_group": "I4mm", "property": "band gap", "method": {"name": "HSE06, without phonons or spin–orbit coupling, but for the values that name the coupling", "program": "dft", "known_error": "We have no test on such crystals, and in our tests on other compounds of early transition metals HSE06 was usually wider than the measured gap, mostly an edge of absorption, by 0.4 to 1.0 eV."}, "notes": ["The change that spin–orbit coupling makes to the gap is from HSE06 made self-consistent with it.", "In our tests on five halides of Tl or Pb, HSE06's gap with the coupling was 0.4 to 1.0 eV narrower than the measured one.", "Coordinates of k are in the reciprocal axes of the conventional cell."], "structure": {"cell": {"a": 6.788, "c": 10.201}, "sites": [["Tl", "4b", 0, 0.5, 0], ["Nb", "2a", 0, 0, 0.2327], ["S", "2a", 0, 0, 0.0169], ["Cl", "2a", 0, 0, 0.4907], ["Cl", "8c", 0.248, 0.248, 0.2594]], "relaxed_in": "r²SCAN+rVV10", "starting_structure": "a calculated one from the Alexandria database"}, "values": {"band_gap_eV": 2.5, "gap_type": "indirect", "valence_top_at": "zone-boundary point k = (0.5, 0.5, 0)", "conduction_bottom_at": "Γ", "least_direct_gap_eV": 2.87, "least_direct_gap_at": "Γ", "band_gap_with_spin_orbit_eV": 2.49, "least_direct_gap_with_spin_orbit_eV": 2.85}, "ground_state": {"method": "r²SCAN+rVV10", "program": "dft", "energy_above_hull_meV_per_atom": 0, "band_gap_eV": 1.85, "band_gap_with_spin_orbit_eV": 1.84, "magnetic_order": "none"}, "run_times": {"this_property": ["HSE06 single point with band energies (9 atoms, 75 k-points, bands at 4 k-points): 45 s on 16 vCPUs (Intel Xeon).", "HSE06 single point (9 atoms, 16 k-points): 7 s on 16 vCPUs (AMD EPYC).", "HSE06+SOC single point (9 atoms, 16 k-points): 36 s on 16 vCPUs (Intel Xeon).", "Together these used 23 vCPU-minutes."]}}